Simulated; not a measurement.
{"formula": "Pb2P2Se6", "space_group": "P2_1/c", "property": "orbital make-up of the electronic states", "method": {"name": "r²SCAN+rVV10, with Löwdin's projections of the states", "program": "our DFT code", "known_error": "In our tests on 61 crystals, our DFT code and VASP agreed within 0.05 eV on a centre and 1 point on a share nine times in ten, but another choice of orbitals often changes a share by 10 to 60% of itself, and typically moves a centre by 0.1 eV, or by 0.3 for an early metal's d and 0.7 for a metal's p."}, "notes": ["Our DFT code projects the states on free atoms' orbitals, made orthogonal by Löwdin's method, and our own script averages over energy, so counts and shares are approximate.", "A shell's centre is the mean energy of the middle 80% of its filled states, over all its element's atoms, and its marks are the means around their 10% and 90% points. Its count includes its share of the bonds, so a formally empty shell has one too.", "Energies are from the valence-band top, and states are counted down to −17 eV. A shell may have gaps between its marks, so its centre is a mean and needn't be a level. Weight in a distant band can pull a mark far out, and the centre too.", "The shares of the highest filled and the lowest empty state are means over any states that are degenerate with them. Those within 0.3 eV can differ, since a flatter band nearby can outweigh that state.", "The rest of the states lies in shells that aren't named, such as most elements' outer s, or in no orbital, as between the atoms.", "These states are calculated without spin–orbit coupling, which would split Pb 6p and Se 4p.", "The remaining notes are on the crystal's structure and ground state.", "Without spin–orbit coupling, the gap in r²SCAN+rVV10 of a compound of Pb, Bi or Po can be far wider than the real one, as it is in PbTe and Bi₂Te₃.", "With spin–orbit coupling a gap in r²SCAN+rVV10 is usually too narrow, so it needn't be nearer the real one than the gap without."], "caution": "The crystal's structure or ground state is in some doubt; see the notes after the results.", "values": {"filled_shells": {"Pb 6s": {"electrons_per_atom": 2.0, "centre_eV": -7.03, "lower_mark_eV": -8.6, "upper_mark_eV": -1.7}, "Pb 6p": {"electrons_per_atom": 1.5, "centre_eV": null, "lower_mark_eV": null, "upper_mark_eV": -1.2}, "P 3p": {"electrons_per_atom": 3.0, "centre_eV": null, "lower_mark_eV": null, "upper_mark_eV": -2.6}, "Se 4p": {"electrons_per_atom": 4.4, "centre_eV": -2.14, "lower_mark_eV": -6.0, "upper_mark_eV": -0.4}}, "shares_within_0.3_eV_of_the_valence_band_top_percent": {"Se 4p": 89, "Pb 6s": 6, "P 3p": 2, "Pb 6p": 1, "the rest": 3}, "shares_within_0.3_eV_of_the_conduction_band_bottom_percent": {"Pb 6p": 42, "Se 4p": 28, "P 3p": 8, "the rest": 21}, "shares_of_the_highest_filled_state_percent": {"Se 4p": 92, "Pb 6s": 5, "P 3p": 1, "Pb 6p": 1, "the rest": 2}, "shares_of_the_lowest_empty_state_percent": {"Pb 6p": 49, "Se 4p": 22, "P 3p": 9, "the rest": 20}}, "structure": {"cell": {"a": 6.955, "b": 7.669, "c": 11.829, "beta": 124.43}, "sites": [["Pb", "4e", 0.2148, 0.1125, 0.2522], ["P", "4e", 0.1236, 0.6079, 0.0635], ["Se", "4e", 0.1082, 0.192, 0.9441], ["Se", "4e", 0.2779, 0.7022, 0.956], ["Se", "4e", 0.3755, 0.0028, 0.7659]], "relaxed_in": "r²SCAN+rVV10", "starting_structure": "a calculated one from the Materials Project"}, "ground_state": {"method": "r²SCAN+rVV10", "program": "our DFT code", "energy_above_hull_meV_per_atom": 0, "magnetic_order": "none"}, "notes_on_the_results": {"notes": ["Part of Pb 6p lies far down, among the s bands, which pull its lower mark down to −11.7 eV, and can pull its centre too, which comes out at −3.36 eV, so neither is given as a value.", "Part of P 3p lies far down, among the s bands, which pull its lower mark down to −12.9 eV, and can pull its centre too, which comes out at −6.34 eV, so neither is given as a value.", "The remaining notes are on the crystal's structure and ground state.", "The ground state's band edges weren't searched for again with spin–orbit coupling, so its gap with that may be too wide."]}, "run_times": {"this_property": ["Our DFT code, r²SCAN+rVV10 single point with density of states (20 atoms, 48 k-points, 384-point k-mesh for the density of states): 84 s on 16 vCPUs (AMD EPYC)."]}}